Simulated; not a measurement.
{"material": "P4/nmm TaMoN(001) on Fm-3m TiN(100)", "family": "joints between two conductors", "design": {"substrate": "TiN", "film": "TaMoN", "fit": 1}, "method": "One abrupt interface between two stoichiometric slabs in vacuum, at 0 K, with the film strained to the substrate. Indices are on the axes of each space group's standard setting. Each crystal was relaxed beforehand in r²SCAN+rVV10 in VASP. The learned potential PET-MAD ranked its faces and endings, and with D3 chose the arrangement, and but for magnetic metals and some other magnets set the film's thinning and inner displacements and each slab's far face, which DFT holds as they are. r²SCAN+rVV10 in our DFT code (PAW, 480 eV, dipole correction) relaxed up to 6 Å on each side of the interface, and the same atoms of each slab alone, for up to three pairs of endings. The values are those of the pair with the highest work of separation less the cost of its two cuts, which is the potential's less what the bare slabs gain in DFT.", "check_against_measurements": {"summary": "The works were compared with published values for 30 pairs. The 6 pairs of solid elements, whose values rest on estimated surface energies, were 0.27 J/m² off (root mean square), but the 24 of a metal on a carbide, nitride or boride, mostly measured as liquid drops and then raised by 28% (the median by which the solid metals' calculated surface energies exceed their liquids' measured surface tensions), were 1.3 J/m² too high on average, and their differences hardly beat predicting none (1.15 against 1.26 J/m²). The work functions of 41 faces, nearly all of elements, were 0.31 eV off, and 0.11 eV too low on average. Works between other compounds, and the distance, are unchecked. About a fifth of the library was added after this comparison: most of its magnets, ordered alloys and semimetals, every crystal of over 24 atoms, and those with Pr, Nd or a noble gas.", "properties": {"work of separation": {"bar": "missed, with an error in a change of 1.18 J/m², against a bar of 0.45 and 1.44 for predicting no change", "least_change_taken_as_resolved": "1.45 J/m²"}, "contact potential": {"bar": "missed, with an error in a change of 0.41 eV, against a bar of 0.30 and 0.82 for predicting no change", "least_change_taken_as_resolved": "0.45 eV"}}}, "warnings": ["Nothing tests whether the two crystals would react, or whether this interface could be grown. Other faces, endings or oxygen contents can give very different values."], "substrate": {"formula": "TiN", "space_group": "Fm-3m", "lattice_lengths_A": [4.233, 4.233, 4.233], "face": "(100)", "cells_in_the_ending": 1, "outer_planes_before_relaxing": "TiN, TiN at 2.1 Å", "bare_work_function_eV": 2.81}, "film": {"formula": "TaMoN", "space_group": "P4/nmm", "lattice_lengths_A": [3.072, 3.072, 7.81], "face": "(001)", "cells_in_the_ending": 1, "outer_planes_before_relaxing": "N, Ta at 0.3 Å, Mo at 2.2 Å", "note": "The lattice lengths are the unstrained crystal's, and the bare levels the strained film's.", "bare_work_function_eV": 2.66}, "fit": "1 cell of TaMoN(001) on 1 of TiN(100), with [010] along [011], in 9.0 Å² and 24 atoms; the film is strained by −2.6% and −2.6% in the plane and +1.9% along its normal", "values": {"work_of_separation_J_per_m2": 3.33, "shortest_distance_across_A": 2.13, "contact_potential_eV": -0.15}, "standard_errors": {}, "definitions": {"work_of_separation_J_per_m2": "The energy to part the interface into two relaxed slabs, with the film still strained.", "shortest_distance_across_A": "The shortest distance between an atom of the substrate and one of the film.", "contact_potential_eV": "The film's work function less the substrate's, on the bare faces that join."}, "search": ["the learned potential PET-MAD, with D3's dispersion, relaxed 32 placings, and has a work of separation of 3.10 J/m² for this one", "TiN ends, before relaxing and in one cell of its face, in TiN, TiN at 2.1 Å", "TaMoN ends, before relaxing and in one cell of its face, in N, Ta at 0.3 Å, Mo at 2.2 Å"], "other_endings": [], "bonding": "shortest distance across 2.13 Å (N–Ti, the film's atom first); contacts within 1.17 times their covalent radii and 0.7 Å of both atoms' shortest: N–Ti 11.2 per nm² at 2.13 Å, Ta–N 11.2 per nm² at 2.27 Å", "structure": {"cell_A": [[2.993, 0.0, 0.0], [0.0, 2.993, 0.0], [0.0, 0.0, 40.32]], "symbols": "Ti N Ti N Ti N Ti N Ti N Ti N N Ta Mo Mo Ta N N Ta Mo Mo Ta N", "substrate_atoms": 12, "positions_from_the_learned_potential_A": [[1.5, 1.49, 7.09], [0.0, 2.99, 6.91], [2.99, 2.99, 9.1], [1.5, 1.49, 9.08], [1.49, 1.5, 11.18], [2.99, 2.99, 11.2], [2.99, 0.0, 13.32], [1.5, 1.5, 13.3], [1.5, 1.5, 15.43], [0.0, 0.0, 15.4], [2.99, 0.0, 17.43], [1.5, 1.5, 17.59], [1.5, 1.5, 33.41], [0.0, 0.0, 33.04], [1.49, 1.5, 31.17], [2.99, 0.01, 29.63], [1.5, 1.5, 27.79], [0.0, 0.01, 27.44], [1.5, 1.5, 25.5], [0.0, 0.01, 25.14], [1.5, 1.5, 23.29], [2.99, 0.01, 21.76], [1.5, 1.5, 19.84], [0.0, 0.0, 19.6]], "relaxed_positions_A": [[1.5, 1.49, 7.09], [0.0, 2.99, 6.91], [2.99, 2.99, 9.1], [1.5, 1.49, 9.08], [1.49, 1.5, 11.18], [2.99, 2.99, 11.2], [2.99, 0.0, 13.32], [1.49, 1.5, 13.27], [1.49, 1.5, 15.37], [-0.0, -0.0, 15.41], [2.99, 0.0, 17.44], [1.49, 1.5, 17.56], [1.49, 1.49, 33.44], [-0.0, -0.0, 33.07], [1.49, 1.5, 31.2], [2.99, -0.0, 29.67], [1.49, 1.5, 27.82], [-0.0, 0.0, 27.47], [1.5, 1.5, 25.53], [-0.0, 0.0, 25.18], [1.5, 1.5, 23.32], [2.99, 0.0, 21.73], [1.5, 1.5, 19.82], [-0.0, 0.0, 19.57]], "largest_force_eV_per_A": 0.061}, "run_times": ["structure search with the learned potential PET-MAD and D3 (24 atoms): 60 s on 16 vCPUs (Intel Xeon).", "r²SCAN+rVV10 relaxation of a slab in our DFT code, 3 runs (12 to 24 atoms): 18 to 39 s each on 16 vCPUs (AMD EPYC).", "r²SCAN+rVV10 single point of a slab in our DFT code, 3 runs (12 to 24 atoms): 7 to 37 s each on 16 vCPUs (AMD EPYC)."]}